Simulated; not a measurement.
{"series": "Core levels of the products of the adsorption of the hydrides of Si, P, S and Cl on bare Ir(111)", "what_changes": "the element", "about": "These values are gathered from the members' own records, and the series may have further members that aren't given here. A pair of members is compared in the methods that have both. The methods disagree on it if two put it in opposite orders, each by more than any stated margin, and it's otherwise too close to tell if one is within that margin. Signs are counted likewise. A percentage is null where the mean size is within the margin. Agreement between methods doesn't show that they're right.", "quantities": [{"quantity": "shift of the named atom's line from the free molecule's, in eV", "methods_and_checks": ["Plane-wave PAW DFT in VASP 6.6.1, as the difference of total energies with and without a core hole, corrected on a surface for the hole's periodic images. Each functional takes the same structure, which r²SCAN+rVV10 in our DFT code relaxed, mostly from a learned potential's proposal. Each element's binding energies are tied to one measured line, so the functionals' agreement on their size shows little, and it's their changes between members that test them. The runs have a frozen core, and on our test molecules r²SCAN's 2p shifts of Al, Si, P and S were on average 6 to 7% larger than all-electron PySCF's, by up to 0.6 eV, and some metals' were off by as large a share or more. A small shift whose initial- and final-state parts nearly cancel can be off by a larger one. A member with unlike atoms of an element gives the sort that its note names. Unless the quantity names an element, that atom can be of another element from one member to the next, as the one that binds comes first. Outside metals each face has its own zero, its vacuum level, so a change of binding energy between faces includes that of their potentials, and spectra wouldn't show it as it stands. Members can differ in their site and coverage, and their own records have the known errors."], "members": [{"member": "SiH4", "note": "2p3/2 of Si in SiH, bonded to H, and to 3 Ir of the surface; counted from free SiH4's Si bonded to 4 H; its sort is unchecked against measurements", "r²SCAN": -1.68, "RPBE": -1.87, "PBEsol": -1.52}, {"member": "PH3", "note": "2p3/2 of P in PH2, bonded to 2 H, and to 2 Ir of the surface; counted from free PH3's P bonded to 3 H; its sort is unchecked against measurements", "r²SCAN": -1.54, "RPBE": -1.72, "PBEsol": -1.44}, {"member": "H2S", "note": "2p3/2 of S, bonded to 3 Ir of the surface; counted from free H2S's S bonded to 2 H", "r²SCAN": -2.55, "RPBE": -2.68, "PBEsol": -2.29}, {"member": "HCl", "note": "2p3/2 of Cl, bonded to 3 Ir of the surface; counted from free HCl's Cl bonded to H", "r²SCAN": -3.03, "RPBE": -3.15, "PBEsol": -2.81}], "agreement": {"margin": 0.1, "all methods": {"on_each_member's_sign": {"agree": 4, "disagree": 0}, "on_each_pair's_order": {"agree": 5, "disagree": 0, "too_close_to_tell": 1}}, "RPBE against r²SCAN": {"on_each_member's_sign": {"agree": 4, "disagree": 0}, "on_each_pair's_order": {"agree": 6, "disagree": 0}, "mean_difference": -0.155, "mean_absolute_difference_as_percent_of_the_mean_size": 7.0, "mean_absolute_difference_in_changes_between_members_as_percent_of_their_mean_size": 4.9}, "PBEsol against r²SCAN": {"on_each_member's_sign": {"agree": 4, "disagree": 0}, "on_each_pair's_order": {"agree": 5, "disagree": 0, "too_close_to_tell": 1}, "mean_difference": 0.185, "mean_absolute_difference_as_percent_of_the_mean_size": 8.4, "mean_absolute_difference_in_changes_between_members_as_percent_of_their_mean_size": 10.1}}}, {"quantity": "shift from the substrate's own line, of a surface atom that the species has changed, in eV", "methods_and_checks": ["Plane-wave PAW DFT in VASP 6.6.1, as the difference of total energies with and without a core hole, corrected on a surface for the hole's periodic images. Each functional takes the same structure, which r²SCAN+rVV10 in our DFT code relaxed, mostly from a learned potential's proposal. Each element's binding energies are tied to one measured line, so the functionals' agreement on their size shows little, and it's their changes between members that test them. The runs have a frozen core, and on our test molecules r²SCAN's 2p shifts of Al, Si, P and S were on average 6 to 7% larger than all-electron PySCF's, by up to 0.6 eV, and some metals' were off by as large a share or more. A small shift whose initial- and final-state parts nearly cancel can be off by a larger one. A member with unlike atoms of an element gives the sort that its note names. Unless the quantity names an element, that atom can be of another element from one member to the next, as the one that binds comes first. Outside metals each face has its own zero, its vacuum level, so a change of binding energy between faces includes that of their potentials, and spectra wouldn't show it as it stands. Members can differ in their site and coverage, and their own records have the known errors."], "members": [{"member": "SiH4", "note": "4f7/2 of surface Ir bonded to H and 9 Ir, and to Si of the species; its sort is unchecked against measurements", "r²SCAN": -0.02, "RPBE": -0.04, "PBEsol": -0.07}, {"member": "PH3", "note": "4f7/2 of surface Ir bonded to 9 Ir, and to P of the species; its sort is unchecked against measurements", "r²SCAN": -0.17, "RPBE": -0.18, "PBEsol": -0.19}, {"member": "H2S", "note": "4f7/2 of surface Ir bonded to 9 Ir, and to S of the species", "r²SCAN": -0.19, "RPBE": -0.2, "PBEsol": -0.19}, {"member": "HCl", "note": "4f7/2 of surface Ir bonded to 9 Ir, and to Cl of the species", "r²SCAN": -0.36, "RPBE": -0.36, "PBEsol": -0.34}], "agreement": {"margin": 0.1, "all methods": {"on_each_member's_sign": {"agree": 3, "disagree": 0, "too_close_to_tell": 1}, "on_each_pair's_order": {"agree": 5, "disagree": 0, "too_close_to_tell": 1}}, "RPBE against r²SCAN": {"on_each_member's_sign": {"agree": 3, "disagree": 0, "too_close_to_tell": 1}, "on_each_pair's_order": {"agree": 5, "disagree": 0, "too_close_to_tell": 1}, "mean_difference": -0.01, "mean_absolute_difference_as_percent_of_the_mean_size": 5.4, "mean_absolute_difference_in_changes_between_members_as_percent_of_their_mean_size": 5.8}, "PBEsol against r²SCAN": {"on_each_member's_sign": {"agree": 3, "disagree": 0, "too_close_to_tell": 1}, "on_each_pair's_order": {"agree": 5, "disagree": 0, "too_close_to_tell": 1}, "mean_difference": -0.0125, "mean_absolute_difference_as_percent_of_the_mean_size": 12.2, "mean_absolute_difference_in_changes_between_members_as_percent_of_their_mean_size": 22.1}}}]}